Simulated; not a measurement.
{"formula": "Li2CoMnCl6", "space_group": "R3", "property": "refractive index and optical absorption", "method": {"name": "r²SCAN+U by independent particles, moved to HSE06's gap, without excitons, local fields, phonons or spin–orbit coupling", "program": "dft", "known_error": "We have no test on magnets, and in our tests on 54 other crystals with direct gaps over 1.2 eV, it missed the refractive index measured below the gap by 3% on average."}, "notes": ["In a magnet one shift for all transitions is crude, and those within an ion's own shell, which colour many such crystals, are missing.", "The onsets share the error of HSE06's gap. In our tests on 44 magnetic insulators of 3d metals, HSE06 missed the measured gap, mostly an edge of absorption, by 0.7 eV on average, and was usually too wide.", "The remaining notes are on the crystal's structure and ground state.", "In our tests on five chlorides and bromides, the gap in r²SCAN with a U was up to 1.5 eV too narrow.", "r²SCAN+U can choose the wrong magnetic order, or give one to a crystal that really has none."], "values": {"refractive_index_at_long_wavelengths": 1.81, "electronic_permittivity": 3.27, "refractive_index_at_589_nm": 1.84, "refractive_index_at_589_nm_by_polarisation": {"across c": 1.84, "along c": 1.85}, "birefringence_at_long_wavelengths": 0.004, "birefringence_at_589_nm": 0.006, "abbe_number": 35, "onset_of_direct_absorption_at_1_per_μm_eV": 4.09, "onset_above_band_gap_eV": 0.01, "onset_of_direct_absorption_at_10_per_μm_eV": 4.74, "direct_absorption_at_589_nm_per_μm": 0, "efficiency_of_an_ideal_solar_cell_0.5_μm_thick_by_direct_absorption_percent": 0.0}, "structure": {"cell": {"a": 6.309, "c": 17.207}, "sites": [["Li", "3a", 0, 0, 0], ["Li", "3a", 0, 0, 0.4976], ["Co", "3a", 0, 0, 0.6924], ["Mn", "3a", 0, 0, 0.1938], ["Cl", "9b", 0.0203, 0.3417, 0.7643], ["Cl", "9b", 0.025, 0.6705, 0.2672]], "relaxed_in": "r²SCAN+U (U = 2.3 eV on Co and 1.7 eV on Mn)", "starting_structure": "a calculated one from the Alexandria database"}, "ground_state": {"method": "r²SCAN+U", "program": "dft", "energy_above_hull_meV_per_atom": 29, "magnetic_order": "ferrimagnetic"}, "notes_on_the_results": {"notes": ["Every transition is moved up by 1.06 eV, which makes the least direct gap 4.08 eV, as in HSE06. That is also its band gap.", "The transition across r²SCAN+U's least direct gap, at Γ, is weak: its Kane energy 2|p|²/m is 0.07 eV, as a mean over polarisations (0.10 across c and 0.00 along c). That is summed over the 2 transitions within about 0.03 eV of the lowest. The first transition at that point whose mean Kane energy is 1 eV or more lies 2.58 eV higher.", "The polarisations' onsets lie close together: their spread, from where one reaches 1 per μm to where all do, is 0.01 eV.", "Up to 11 eV, the mean ε₂, smoothed by 0.1 eV, has a peak of 1.4 at 4.9 eV."]}, "run_times": {"this_property": ["HSE06 single point with band energies (10 atoms, 3×3×3 k-mesh, bands at 4 k-points, spin-polarised): 18 s on 16 vCPUs (AMD EPYC).", "r²SCAN+U single point with independent-particle optics (10 atoms, 6×6×6 k-mesh, 90 bands, k·p interpolation between the k-points, spin-polarised): 46 s on 16 vCPUs (Intel Xeon).", "r²SCAN+U single point with independent-particle optics (10 atoms, 6×6×6 k-mesh, 1 k-point for the optics, 29 empty bands, spin-polarised): 16 s on 16 vCPUs (AMD EPYC).", "Together these used 21 vCPU-minutes."]}}